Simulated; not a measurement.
{"formula": "FePd3Pt4", "space_group": "C2/m", "property": "electric field gradients and quadrupole couplings", "method": {"name": "r²SCAN", "program": "our DFT code", "known_error": "These runs use our DFT code's usual PAW data, as the ground state did."}, "notes": ["The gradients are for atoms at rest. Vzz is the tensor's principal value of largest size. A coupling is the size of eQVzz/h, for the isotope's tabulated quadrupole moment Q (Stone, IAEA, INDC(NDS)-0833, 2021). A site's number counts its element's sites in the structure's order.", "Spin–orbit coupling is left out, which can move the gradients at and beside Pt. In our tests it moved some heavy elements' by next to nothing, and Bi's in Bi₂Se₃ by over half.", "The gradients are those of the magnetic state, whose order, uneven filling of the orbitals or slight distortion can give a site a gradient or an asymmetry that the structure's symmetry forbids. Where it makes a site's atoms differ, the largest is given. An NQR line leaves out the hyperfine field of that order, which would split it.", "The remaining notes are on the crystal's structure and ground state.", "r²SCAN puts the magnetic metals Cr, Fe and Co too low in energy beside many of their compounds, so one that has been made can seem unstable, most of all where that element is among its competing phases.", "r²SCAN can give a metal moments that are too large, or that the real one lacks, and can choose the wrong order."], "caution": "Some of these results are doubtful; see the notes after them.", "values": {"sites": {"Fe": {"Vzz_1e21_V_per_m2": 4.31, "asymmetry": 0.15}, "Pd1": {"Vzz_1e21_V_per_m2": 4.73, "asymmetry": 0.77, "isotope": "105Pd", "quadrupole_coupling_size_MHz": 75.5, "highest_NQR_line_MHz": 20.7}, "Pd2": {"Vzz_1e21_V_per_m2": -1.24, "asymmetry": 0.25, "isotope": "105Pd", "quadrupole_coupling_size_MHz": 19.8, "highest_NQR_line_MHz": 5.87}, "Pt1": {"Vzz_1e21_V_per_m2": 2.37, "asymmetry": 0.32, "Vzz_axis": "along its bonds to Fe and Pd"}, "Pt2": {"Vzz_1e21_V_per_m2": 4.02, "asymmetry": 0.25, "Vzz_axis": "at 31° to its shortest bond (to Fe)"}}}, "structure": {"cell": {"a": 18.11, "b": 2.761, "c": 4.776, "beta": 95.12}, "sites": [["Fe", "2a", 0, 0, 0], ["Pd", "2d", 0, 0.5, 0.5], ["Pd", "4i", 0.2508, 0, 0.7512], ["Pt", "4i", 0.1226, 0, 0.3725], ["Pt", "4i", 0.3799, 0, 0.1231]], "relaxed_in": "r²SCAN", "starting_structure": "a calculated one from the Alexandria database"}, "ground_state": {"method": "r²SCAN", "program": "our DFT code", "energy_above_hull_meV_per_atom": 27, "magnetic_order": "ferromagnetic"}, "notes_on_the_results": {"notes": ["By Löwdin's projections in our DFT code, Pt1's d orbitals hold 8.97 electrons, and dxy + dx²−y² − (dxz + dyz)/2 − dz² is −0.05, with z along the axis of Vzz; Pt2's d orbitals hold 8.98 electrons, and dxy + dx²−y² − (dxz + dyz)/2 − dz² is −0.09, with z along the axis of Vzz. These counts move charge from anions to cations, so they compare only between sites with like neighbours, and to about 0.03 electron. A positive imbalance makes Vzz more positive, but uneven p orbitals, which aren't counted, often outweigh it.", "The gradient at Pd1, Pd2, Pt1 and Pt2 is what is left of large parts that cancel. In our repeats of gradients over 0.3 × 10²¹ V/m² that passed our other checks, our DFT code's and VASP's sizes differed by over a quarter at 3 of 36 sites of Pd.", "At Fe, Pd1 and Pd2, a coarser mesh of k-points may change the gradient by up to a quarter, or by 0.04 × 10²¹ V/m² where it is small.", "We haven't compared a gradient at Pt1 and Pt2 with measurement, so the known error doesn't cover it.", "The remaining notes are on the crystal's structure and ground state.", "Another structure of this formula, one from Alexandria in space group I4/mmm, lies 24 meV per atom below the crystal."]}, "run_times": {"this_property": ["Our DFT code, r²SCAN single point with electric field gradients (8 atoms, 3,600 k-points, spin-polarised): 3.2 min on 16 vCPUs (Intel Xeon).", "Our DFT code, r²SCAN single point with electric field gradients on a coarser k-mesh as a check (8 atoms, 1,750 k-points, spin-polarised): 67 s on 16 vCPUs (Intel Xeon).", "Our DFT code, r²SCAN single point (8 atoms, 768 k-points, spin-polarised): 74 s on 16 vCPUs (Intel Xeon).", "Together these used 89 vCPU-minutes."]}}